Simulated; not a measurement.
{"material": "amorphous La₀.₉Hf₀.₁O₁.₅₅ on SiGe", "family": "amorphous insulators on silicon, germanium and other cubic channels", "design": {"channel": "SiGe", "host": "La", "guest": "Hf", "share": 0.1, "nitrogen": 0}, "what": "one periodic stack of amorphous La₀.₉Hf₀.₁O₁.₅₅ and SiGe(001), with two interfaces", "formula": "Hf4La36Ge44O78Si44", "method": "A stack is periodic, with two abrupt interfaces on SiGe(001), and has no native oxide, interlayer, hydrogen or fixed charge. The insulator has just enough extra anions to take the electrons of the faces' cut bonds. The channel is an unstrained, ordered cell of eight atoms, and not a random alloy. The insulator was melted and quenched between the faces by the learned potential PET-MAD, with every mass set to 25 u, under restraints that keep the channel whole, its back bonds free of anions, the anions apart and the film unpolarised. Then r²SCAN relaxed it for up to about eight steps at one k-point, with the channel's inner planes held, and lined up the two sides by the potentials at their atoms. The insulator's edges are medians over 6 cells of the glass alone, which PET-MAD quenched and r²SCAN relaxed. They are from PBE0 with 1/ε∞ of exact exchange, in one snapshot of PET-MAD's zero-point and 300 K vibrations. The channel's edges are HSE06's at r²SCAN's lattice, with the valence edge raised as spin–orbit coupling raises r²SCAN's. The code is our DFT code, but for the channel's lattice and spin–orbit shift and the glass's ε∞, which are VASP's.", "check_against_measurements": {"summary": "This method failed its check, against internal photoemission from one group on 12 channels and photoemission from seven groups on silicon. Between channels, a change in the insulator's conduction edge over the channel's valence edge was 0.68 eV off (root mean square), where 0.5 was allowed and predicting no change gives 0.70. A change of insulator was 0.69 eV off for electrons, against 0.64, and 0.87 for holes, against 0.92. Without silica, both were about twice as far off as predicting no change. Against internal photoemission, the conduction edges of insulators other than silica lay 0.5 eV too low on silicon, on average, and 0.5 eV too high on germanium. Barriers for holes were 0.7 eV too high on average, and Al₂O₃'s and HfO₂'s on silicon 0.9 to 2.3 eV too high. Nine of the alloy channels weren't compared, SiGe among them. The channel's gap, which the barrier for electrons subtracts, is unchecked, as are the density, the permittivity and the bonds.", "properties": {}}, "caveats": ["The potential feels no long-range field, and it sets where the ions near the interface end up, and so the interface's dipole. Melting eight pairs again in r²SCAN moved their mean barriers by up to 0.7 eV, and the standard errors leave that out.", "A stack has a gap if r²SCAN gives it over 0.3 eV at its one k-point. The others are averaged in, and the mean is unsound if they are the majority.", "By our own rule, a cell is partly crystallised if its cations' strongest Bragg peak is over half a perfect crystal's. Glassy ones have 0.15 to 0.4 of it, and some lie between.", "The hybrid's gaps of these glasses can miss those of real films by about 2 eV either way. Silica's is 9.9 eV against a measured 8.9 (Afanas'ev and Stesmans, 2000)."], "this_stack": {"electron_barrier_ev": 2.061, "hole_barrier_ev": 2.215, "r2scan_gap_at_one_k_point_ev": 1.145}, "mean_of_all_stacks": {"electron_barrier_ev": 2.165, "hole_barrier_ev": 2.112, "percent_with_a_gap": 80.0}, "partly_crystallised": false, "strongest_bragg_peak_of_the_cations": 0.4, "mean_atom_of_the_channel_faces": {"bonds_to_insulator_anions": 2.0, "bonds_to_insulator_cations": 0.0, "bonds_along_the_face": 0.0, "share_with_under_four_bonds": 0.0}, "largest_force_left_ev_angstrom": 0.375, "quench_ps": 13.8, "structure_from_learned_potential": {"lattice_angstrom": [[11.106, 0.0, 0.0], [0.0, 11.106, 0.0], [0.0, 0.0, 31.672]], "sites_fractional": [["Si", 0.9907, 0.9781, 0.443], ["Ge", 0.2711, 0.2648, 0.438], ["Si", 0.9884, 0.489, 0.4478], ["Ge", 0.2845, 0.7616, 0.4297], ["Si", 0.4963, 0.9668, 0.438], ["Ge", 0.766, 0.2785, 0.4394], ["Si", 0.4778, 0.4916, 0.4367], ["Ge", 0.78, 0.7635, 0.4369], ["Si", 0.1188, 0.3776, 0.3994], ["Ge", 0.3913, 0.1198, 0.3971], ["Si", 0.1234, 0.8766, 0.3952], ["Ge", 0.3876, 0.6196, 0.387], ["Si", 0.6237, 0.384, 0.3949], ["Ge", 0.8855, 0.1245, 0.3997], ["Si", 0.6316, 0.8702, 0.3935], ["Ge", 0.8962, 0.6213, 0.3958], ["Si", 0.0051, 0.2508, 0.3531], ["Ge", 0.2499, 0.0054, 0.3523], ["Si", 0.008, 0.7508, 0.3506], ["Ge", 0.2408, 0.4974, 0.3508], ["Si", 0.5067, 0.2511, 0.3518], ["Ge", 0.7511, 0.0058, 0.3523], ["Si", 0.5107, 0.7519, 0.3484], ["Ge", 0.7516, 0.5075, 0.3518], ["Si", 0.1223, 0.125, 0.3068], ["Ge", 0.3778, 0.375, 0.3068], ["Si", 0.1223, 0.625, 0.3068], ["Ge", 0.3778, 0.875, 0.3068], ["Si", 0.6223, 0.125, 0.3068], ["Ge", 0.8778, 0.375, 0.3068], ["Si", 0.6223, 0.625, 0.3068], ["Ge", 0.8778, 0.875, 0.3068], ["Si", 0.0027, 0.0, 0.263], ["Ge", 0.2472, 0.25, 0.263], ["Si", 0.0027, 0.5, 0.263], ["Ge", 0.2472, 0.75, 0.263], ["Si", 0.5027, 0.0, 0.263], ["Ge", 0.7472, 0.25, 0.263], ["Si", 0.5027, 0.5, 0.263], ["Ge", 0.7472, 0.75, 0.263], ["Si", 0.1223, 0.375, 0.2192], ["Ge", 0.3778, 0.125, 0.2192], ["Si", 0.1223, 0.875, 0.2192], ["Ge", 0.3778, 0.625, 0.2192], ["Si", 0.6223, 0.375, 0.2192], ["Ge", 0.8778, 0.125, 0.2192], ["Si", 0.6223, 0.875, 0.2192], ["Ge", 0.8778, 0.625, 0.2192], ["Si", 0.0027, 0.25, 0.1753], ["Ge", 0.2472, 0.0, 0.1753], ["Si", 0.0027, 0.75, 0.1753], ["Ge", 0.2472, 0.5, 0.1753], ["Si", 0.5027, 0.25, 0.1753], ["Ge", 0.7472, 0.0, 0.1753], ["Si", 0.5027, 0.75, 0.1753], ["Ge", 0.7472, 0.5, 0.1753], ["Si", 0.1223, 0.125, 0.1315], ["Ge", 0.3778, 0.375, 0.1315], ["Si", 0.1223, 0.625, 0.1315], ["Ge", 0.3778, 0.875, 0.1315], ["Si", 0.6223, 0.125, 0.1315], ["Ge", 0.8778, 0.375, 0.1315], ["Si", 0.6223, 0.625, 0.1315], ["Ge", 0.8778, 0.875, 0.1315], ["Si", 0.0052, 0.9979, 0.0861], ["Ge", 0.2457, 0.2494, 0.0864], ["Si", 0.0062, 0.4995, 0.0888], ["Ge", 0.2575, 0.739, 0.0881], ["Si", 0.5056, 0.999, 0.0898], ["Ge", 0.7488, 0.2466, 0.0856], ["Si", 0.5055, 0.4975, 0.0857], ["Ge", 0.7505, 0.7483, 0.0867], ["Si", 0.1205, 0.3783, 0.0428], ["Ge", 0.382, 0.12, 0.0464], ["Si", 0.1293, 0.862, 0.0472], ["Ge", 0.3917, 0.6245, 0.0392], ["Si", 0.6201, 0.3706, 0.0406], ["Ge", 0.8878, 0.1278, 0.0403], ["Si", 0.6278, 0.8822, 0.0453], ["Ge", 0.8916, 0.6275, 0.0443], ["Si", 0.9831, 0.2786, 0.9972], ["Ge", 0.2718, 0.9689, 0.0053], ["Si", 0.0383, 0.7273, 0.0], ["Ge", 0.2401, 0.5095, 0.997], ["Si", 0.5132, 0.2205, 1.0], ["Ge", 0.7406, 0.0151, 0.997], ["Si", 0.4982, 0.7807, 0.9997], ["Ge", 0.7733, 0.4878, 0.0029], ["O", 0.3956, 0.1669, 0.8703], ["La", 0.1137, 0.8046, 0.5124], ["La", 0.1577, 0.8565, 0.9039], ["La", 0.4732, 0.2877, 0.6263], ["La", 0.133, 0.1497, 0.5495], ["O", 0.1138, 0.5649, 0.6436], ["O", 0.3924, 0.4964, 0.7983], ["O", 0.9619, 0.827, 0.8776], ["O", 0.4552, 0.7337, 0.8134], ["O", 0.6587, 0.9785, 0.5703], ["O", 0.0646, 0.0137, 0.4848], ["La", 0.3449, 0.9872, 0.6144], ["O", 0.1835, 0.8129, 0.8017], ["O", 0.5019, 0.0312, 0.7925], ["La", 0.2089, 0.1821, 0.9152], ["Hf", 0.7568, 0.3435, 0.7122], ["La", 0.6168, 0.5719, 0.8141], ["O", 0.0388, 0.9972, 0.6986], ["O", 0.3862, 0.1728, 0.5702], ["La", 0.3098, 0.6485, 0.634], ["O", 0.8892, 0.8774, 0.4603], ["O", 0.5763, 0.7518, 0.9582], ["O", 0.7782, 0.2338, 0.7678], ["O", 0.2105, 0.0074, 0.956], ["O", 0.5464, 0.5299, 0.884], ["La", 0.9298, 0.3597, 0.8058], ["O", 0.5844, 0.2769, 0.6991], ["O", 0.0471, 0.2339, 0.9551], ["O", 0.5248, 0.4295, 0.5585], ["O", 0.6499, 0.2307, 0.5955], ["O", 0.153, 0.0766, 0.6193], ["La", 0.1759, 0.1709, 0.7003], ["O", 0.2641, 0.8949, 0.5471], ["La", 0.7913, 0.108, 0.6188], ["O", 0.7613, 0.7033, 0.7833], ["O", 0.5385, 0.9846, 0.6519], ["O", 0.379, 0.3889, 0.4517], ["O", 0.402, 0.261, 0.7806], ["O", 0.8447, 0.2063, 0.6835], ["O", 0.1444, 0.521, 0.802], ["La", 0.7745, 0.3912, 0.9003], ["O", 0.4483, 0.7949, 0.6019], ["La", 0.4485, 0.4376, 0.7253], ["La", 0.7915, 0.7531, 0.9258], ["La", 0.6042, 0.2213, 0.817], ["O", 0.4462, 0.4881, 0.6518], ["O", 0.6816, 0.0493, 0.8541], ["O", 0.3814, 0.9193, 0.8818], ["La", 0.5013, 0.075, 0.7187], ["O", 0.2555, 0.6649, 0.8702], ["O", 0.9876, 0.7977, 0.9599], ["La", 0.311, 0.0275, 0.8182], ["La", 0.6497, 0.8869, 0.8049], ["O", 0.7627, 0.9693, 0.9435], ["O", 0.1109, 0.2418, 0.7828], ["O", 0.8769, 0.9429, 0.8039], ["La", 0.0273, 0.9057, 0.6273], ["O", 0.6844, 0.9649, 0.7355], ["O", 0.8708, 0.4002, 0.4583], ["O", 0.3842, 0.8638, 0.9831], ["O", 0.2629, 0.6936, 0.4799], ["La", 0.804, 0.8498, 0.5427], ["La", 0.7834, 0.6463, 0.7136], ["Hf", 0.249, 0.3535, 0.7953], ["La", 0.0936, 0.5318, 0.7165], ["O", 0.9013, 0.4504, 0.7382], ["O", 0.9942, 0.7539, 0.5677], ["O", 0.3569, 0.1644, 0.6688], ["O", 0.8207, 0.496, 0.5672], ["O", 0.6187, 0.125, 0.9838], ["O", 0.2834, 0.0271, 0.7392], ["O", 0.6935, 0.2731, 0.4893], ["La", 0.0262, 0.5267, 0.5756], ["O", 0.9406, 0.0318, 0.5723], ["O", 0.131, 0.6259, 0.979], ["O", 0.993, 0.7178, 0.7337], ["O", 0.6108, 0.2636, 0.893], ["O", 0.3936, 0.8682, 0.4527], ["O", 0.268, 0.4525, 0.9455], ["La", 0.4257, 0.7539, 0.5299], ["O", 0.2891, 0.6111, 0.5618], ["O", 0.93, 0.5316, 0.8634], ["O", 0.2239, 0.8366, 0.6528], ["O", 0.8041, 0.8932, 0.6339], ["La", 0.5415, 0.0627, 0.9096], ["O", 0.6666, 0.723, 0.5745], ["La", 0.5698, 0.1475, 0.5332], ["O", 0.6347, 0.7031, 0.6638], ["La", 0.4637, 0.7297, 0.8923], ["O", 0.1474, 0.3564, 0.5646], ["O", 0.9033, 0.2454, 0.8671], ["O", 0.7219, 0.4006, 0.8295], ["La", 0.8932, 0.0406, 0.8701], ["O", 0.4312, 0.2404, 0.9584], ["La", 0.9571, 0.7424, 0.8103], ["La", 0.4288, 0.376, 0.8984], ["O", 0.645, 0.4907, 0.7436], ["O", 0.2384, 0.381, 0.7275], ["O", 0.6652, 0.7637, 0.869], ["La", 0.7053, 0.4914, 0.51], ["O", 0.1284, 0.0382, 0.8722], ["O", 0.74, 0.7049, 0.4867], ["O", 0.2423, 0.2377, 0.4914], ["O", 0.7528, 0.5535, 0.9527], ["Hf", 0.6244, 0.844, 0.625], ["La", 0.1743, 0.849, 0.7266], ["La", 0.1215, 0.5164, 0.8872], ["O", 0.0318, 0.5526, 0.4906], ["Hf", 0.2923, 0.6565, 0.8013], ["O", 0.5652, 0.0052, 0.4799], ["La", 0.8643, 0.0509, 0.7387], ["La", 0.6503, 0.5386, 0.614], ["O", 0.8719, 0.367, 0.982], ["La", 0.3286, 0.4221, 0.5299], ["O", 0.5107, 0.5618, 0.4799], ["O", 0.7701, 0.4727, 0.6667], ["O", 0.2257, 0.3524, 0.8613], ["O", 0.2763, 0.655, 0.7359]]}, "structure_after_r2scan": {"lattice_angstrom": [[11.106, 0.0, 0.0], [0.0, 11.106, 0.0], [0.0, 0.0, 31.672]], "sites_fractional": [["Si", 0.9892, 0.9721, 0.4441], ["Ge", 0.2804, 0.267, 0.4364], ["Si", 0.9835, 0.4813, 0.4468], ["Ge", 0.2821, 0.7497, 0.4301], ["Si", 0.4966, 0.9559, 0.438], ["Ge", 0.7585, 0.2754, 0.4396], ["Si", 0.4805, 0.4949, 0.4296], ["Ge", 0.7751, 0.7584, 0.4365], ["Si", 0.118, 0.3705, 0.3996], ["Ge", 0.3956, 0.1175, 0.3977], ["Si", 0.1221, 0.8696, 0.3968], ["Ge", 0.3826, 0.6207, 0.3826], ["Si", 0.6257, 0.3797, 0.3924], ["Ge", 0.8843, 0.1229, 0.4013], ["Si", 0.6323, 0.8665, 0.3925], ["Ge", 0.8941, 0.6182, 0.3958], ["Si", 0.0019, 0.248, 0.3529], ["Ge", 0.2496, 0.0016, 0.3534], ["Si", 0.0061, 0.7491, 0.3506], ["Ge", 0.2363, 0.4928, 0.3498], ["Si", 0.5058, 0.2487, 0.3507], ["Ge", 0.7514, 0.0052, 0.3523], ["Si", 0.5095, 0.7533, 0.3469], ["Ge", 0.7518, 0.5058, 0.3506], ["Si", 0.1223, 0.125, 0.3068], ["Ge", 0.3778, 0.375, 0.3068], ["Si", 0.1223, 0.625, 0.3068], ["Ge", 0.3778, 0.875, 0.3068], ["Si", 0.6223, 0.125, 0.3068], ["Ge", 0.8778, 0.375, 0.3068], ["Si", 0.6223, 0.625, 0.3068], ["Ge", 0.8778, 0.875, 0.3068], ["Si", 0.0027, 0.0, 0.263], ["Ge", 0.2472, 0.25, 0.263], ["Si", 0.0027, 0.5, 0.263], ["Ge", 0.2472, 0.75, 0.263], ["Si", 0.5027, 0.0, 0.263], ["Ge", 0.7472, 0.25, 0.263], ["Si", 0.5027, 0.5, 0.263], ["Ge", 0.7472, 0.75, 0.263], ["Si", 0.1223, 0.375, 0.2192], ["Ge", 0.3778, 0.125, 0.2192], ["Si", 0.1223, 0.875, 0.2192], ["Ge", 0.3778, 0.625, 0.2192], ["Si", 0.6223, 0.375, 0.2192], ["Ge", 0.8778, 0.125, 0.2192], ["Si", 0.6223, 0.875, 0.2192], ["Ge", 0.8778, 0.625, 0.2192], ["Si", 0.0027, 0.25, 0.1753], ["Ge", 0.2472, 0.0, 0.1753], ["Si", 0.0027, 0.75, 0.1753], ["Ge", 0.2472, 0.5, 0.1753], ["Si", 0.5027, 0.25, 0.1753], ["Ge", 0.7472, 0.0, 0.1753], ["Si", 0.5027, 0.75, 0.1753], ["Ge", 0.7472, 0.5, 0.1753], ["Si", 0.1223, 0.125, 0.1315], ["Ge", 0.3778, 0.375, 0.1315], ["Si", 0.1223, 0.625, 0.1315], ["Ge", 0.3778, 0.875, 0.1315], ["Si", 0.6223, 0.125, 0.1315], ["Ge", 0.8778, 0.375, 0.1315], ["Si", 0.6223, 0.625, 0.1315], ["Ge", 0.8778, 0.875, 0.1315], ["Si", 0.0008, 0.0014, 0.0862], ["Ge", 0.2426, 0.2533, 0.0871], ["Si", 0.0018, 0.5029, 0.0893], ["Ge", 0.252, 0.7446, 0.0885], ["Si", 0.501, 0.0014, 0.0898], ["Ge", 0.7492, 0.2464, 0.0851], ["Si", 0.5008, 0.5009, 0.0861], ["Ge", 0.7463, 0.7511, 0.0874], ["Si", 0.118, 0.3841, 0.0437], ["Ge", 0.3725, 0.1211, 0.0468], ["Si", 0.1218, 0.8665, 0.0472], ["Ge", 0.3834, 0.6301, 0.0404], ["Si", 0.6144, 0.3703, 0.0422], ["Ge", 0.8862, 0.1272, 0.0373], ["Si", 0.6218, 0.8822, 0.0454], ["Ge", 0.8802, 0.6262, 0.0451], ["Si", 0.9811, 0.29, 0.9976], ["Ge", 0.2581, 0.977, 0.0036], ["Si", 0.0213, 0.732, 0.0023], ["Ge", 0.2312, 0.522, 0.998], ["Si", 0.5078, 0.2207, 0.0023], ["Ge", 0.7299, 0.0144, 0.9965], ["Si", 0.4853, 0.7859, 0.0008], ["Ge", 0.7617, 0.4861, 0.0035], ["O", 0.3538, 0.1499, 0.8739], ["La", 0.1332, 0.7967, 0.5191], ["La", 0.1266, 0.8401, 0.9067], ["La", 0.4248, 0.2856, 0.6263], ["La", 0.1353, 0.167, 0.5447], ["O", 0.0833, 0.5568, 0.6434], ["O", 0.3643, 0.4889, 0.7988], ["O", 0.9296, 0.8031, 0.878], ["O", 0.4227, 0.7252, 0.8136], ["O", 0.615, 0.9854, 0.5707], ["O", 0.0605, 0.0075, 0.4864], ["La", 0.3186, 0.9775, 0.6147], ["O", 0.1531, 0.8016, 0.7989], ["O", 0.4673, 0.0209, 0.7943], ["La", 0.1534, 0.1691, 0.9037], ["Hf", 0.722, 0.3303, 0.7115], ["La", 0.5888, 0.5533, 0.8158], ["O", 0.0118, 0.994, 0.6989], ["O", 0.3477, 0.1638, 0.5716], ["La", 0.2791, 0.6463, 0.6319], ["O", 0.8793, 0.8781, 0.4583], ["O", 0.5543, 0.7448, 0.9586], ["O", 0.7439, 0.2118, 0.7653], ["O", 0.1914, 0.0121, 0.9547], ["O", 0.5228, 0.5122, 0.8849], ["La", 0.902, 0.3411, 0.8058], ["O", 0.5482, 0.2694, 0.6963], ["O", 0.0519, 0.2777, 0.9539], ["O", 0.4867, 0.4884, 0.5525], ["O", 0.5918, 0.2493, 0.5853], ["O", 0.1239, 0.0596, 0.6055], ["La", 0.1451, 0.1622, 0.7118], ["O", 0.2975, 0.8979, 0.5419], ["La", 0.7454, 0.1319, 0.6118], ["O", 0.7312, 0.6845, 0.7852], ["O", 0.5057, 0.9888, 0.6526], ["O", 0.3766, 0.4004, 0.4461], ["O", 0.3786, 0.256, 0.7793], ["O", 0.8053, 0.197, 0.6796], ["O", 0.1153, 0.5101, 0.8011], ["La", 0.7516, 0.3704, 0.9011], ["O", 0.4351, 0.7827, 0.6049], ["La", 0.4182, 0.4324, 0.7245], ["La", 0.7632, 0.7444, 0.926], ["La", 0.5746, 0.2054, 0.8169], ["O", 0.4155, 0.4878, 0.6513], ["O", 0.6448, 0.0301, 0.8553], ["O", 0.3499, 0.8972, 0.8844], ["La", 0.4637, 0.0715, 0.7199], ["O", 0.2187, 0.6584, 0.8695], ["O", 0.9626, 0.7983, 0.9625], ["La", 0.2801, 0.9925, 0.8187], ["La", 0.6113, 0.8696, 0.8046], ["O", 0.7439, 0.9625, 0.9438], ["O", 0.0951, 0.2253, 0.7866], ["O", 0.8422, 0.9258, 0.7999], ["La", 0.9885, 0.9194, 0.6248], ["O", 0.6347, 0.9421, 0.7349], ["O", 0.8644, 0.3965, 0.4591], ["O", 0.3784, 0.8775, 0.9839], ["O", 0.2737, 0.6789, 0.4805], ["La", 0.7877, 0.8726, 0.5373], ["La", 0.7531, 0.629, 0.715], ["Hf", 0.227, 0.3477, 0.7966], ["La", 0.0638, 0.5188, 0.7157], ["O", 0.8742, 0.4292, 0.7372], ["O", 0.971, 0.7713, 0.5649], ["O", 0.3135, 0.1606, 0.6704], ["O", 0.7921, 0.4997, 0.5674], ["O", 0.61, 0.1249, 0.9845], ["O", 0.254, 0.0072, 0.7417], ["O", 0.6735, 0.2652, 0.4869], ["La", 0.0029, 0.5354, 0.5753], ["O", 0.8856, 0.0379, 0.5698], ["O", 0.1194, 0.6371, 0.9809], ["O", 0.9592, 0.704, 0.7325], ["O", 0.5825, 0.2463, 0.8921], ["O", 0.3856, 0.8647, 0.4484], ["O", 0.2697, 0.4828, 0.946], ["La", 0.461, 0.7767, 0.531], ["O", 0.2203, 0.6306, 0.562], ["O", 0.9044, 0.502, 0.8644], ["O", 0.1886, 0.8322, 0.6497], ["O", 0.7718, 0.9323, 0.6433], ["La", 0.5042, 0.0499, 0.9113], ["O", 0.6533, 0.7454, 0.5736], ["La", 0.517, 0.145, 0.5285], ["O", 0.6309, 0.7094, 0.6626], ["La", 0.4336, 0.7088, 0.8941], ["O", 0.1338, 0.373, 0.5578], ["O", 0.8905, 0.2233, 0.8698], ["O", 0.7009, 0.3809, 0.8304], ["La", 0.8572, 0.0175, 0.8658], ["O", 0.4229, 0.2468, 0.9625], ["La", 0.9283, 0.7289, 0.8089], ["La", 0.4011, 0.3614, 0.9013], ["O", 0.6149, 0.473, 0.7455], ["O", 0.2079, 0.3717, 0.7296], ["O", 0.6324, 0.7493, 0.8705], ["La", 0.6829, 0.4878, 0.5091], ["O", 0.0877, 0.0071, 0.8689], ["O", 0.7313, 0.7056, 0.4864], ["O", 0.2701, 0.2403, 0.4907], ["O", 0.7389, 0.5437, 0.9524], ["Hf", 0.6077, 0.857, 0.6269], ["La", 0.1396, 0.8353, 0.7234], ["La", 0.0925, 0.5059, 0.8904], ["O", 0.0383, 0.5442, 0.488], ["Hf", 0.2606, 0.647, 0.8008], ["O", 0.5601, 0.9727, 0.4835], ["La", 0.8142, 0.0254, 0.7282], ["La", 0.6176, 0.5498, 0.613], ["O", 0.8584, 0.3637, 0.9849], ["La", 0.2928, 0.4734, 0.5196], ["O", 0.5211, 0.5736, 0.4694], ["O", 0.7282, 0.4616, 0.6667], ["O", 0.2022, 0.35, 0.8628], ["O", 0.2472, 0.6432, 0.7348]]}, "definitions": "The barrier for holes is the channel's valence edge less the insulator's, and that for electrons is the insulator's conduction edge less the channel's. By our own rule, the glass's valence edge passes over one filled level for every 20 anions, which in oxides usually puts it 0.2 to 0.7 eV under the highest, and with nitrogen can put it further. Its conduction edge passes over up to as many empty levels that are spread over fewer than ten atoms.", "run_times": ["r²SCAN and HSE06 on the channel's crystal in our DFT code (8 atoms): 40 s on 16 vCPUs (AMD EPYC).", "melt, quench and vibrations of the glass with PET-MAD, 6 runs (92 atoms): 702 to 2,034 s each on 4 vCPUs (AMD EPYC, Intel Xeon).", "r²SCAN relaxation of the glass in our DFT code, 6 runs (92 atoms): 170 to 773 s each on 16 vCPUs (AMD EPYC, Intel Xeon).", "levels of the glass in our DFT code, once with HSE06 and twice with dielectric-dependent PBE0, 6 runs (92 atoms): 469 to 843 s each on 16 vCPUs (AMD EPYC, Intel Xeon).", "melt and quench of the insulator on the channel with PET-MAD, 10 runs (206 atoms): 368 to 1,151 s each on 16 vCPUs (AMD EPYC, Intel Xeon).", "r²SCAN relaxation of the stack in our DFT code, 10 runs (206 atoms): 172 to 682 s each on 16 vCPUs (AMD EPYC, Intel Xeon)."]}